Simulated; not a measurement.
{"formula": "C14H20N2O2S", "space_group": "P-1", "property": "orbital make-up of the electronic states", "method": {"name": "r²SCAN+rVV10, with Löwdin's projections of the states", "program": "our DFT code", "known_error": "In our tests on 61 crystals, our DFT code and VASP agreed within 0.05 eV on a centre and 1 point on a share nine times in ten, but another choice of orbitals often changes a share by 10 to 60% of itself, and typically moves a centre by 0.1 eV, or by 0.3 for an early metal's d and 0.7 for a metal's p."}, "notes": ["Our DFT code projects the states on free atoms' orbitals, made orthogonal by Löwdin's method, and our own script averages over energy, so counts and shares are approximate.", "A shell's centre is the mean energy of the middle 80% of its filled states, over all its element's atoms, and its marks are the means around their 10% and 90% points. Its count includes its share of the bonds, so a formally empty shell has one too.", "Energies are from the valence-band top, and states are counted down to −12 eV. A shell may have gaps between its marks, so its centre is a mean and needn't be a level. Weight in a distant band can pull a mark far out, and the centre too.", "The shares of the highest filled and the lowest empty state are means over any states that are degenerate with them. Those within 0.3 eV can differ, since a flatter band nearby can outweigh that state.", "The rest of the states lies in shells that aren't named, such as most elements' outer s, or in no orbital, as between the atoms.", "The remaining notes are on the crystal's structure and ground state.", "In a crystal of molecules, the gap in r²SCAN+rVV10 was typically 35 to 45% narrower than by G₀W₀ in our tests."], "caution": "Some of these results are doubtful; see the notes after them.", "values": {"filled_shells": {"C 2p": {"electrons_per_atom": 3.0, "centre_eV": -4.64, "lower_mark_eV": -8.7, "upper_mark_eV": -1.2}, "H 1s": {"electrons_per_atom": 0.7, "centre_eV": -5.5, "lower_mark_eV": -9.5, "upper_mark_eV": -3.0}, "O 2p": {"electrons_per_atom": 4.8, "centre_eV": -3.21, "lower_mark_eV": -6.8, "upper_mark_eV": -1.3}, "N 2p": {"electrons_per_atom": 3.1, "centre_eV": -4.12, "lower_mark_eV": -9.4, "upper_mark_eV": -0.2}, "S 3p": {"electrons_per_atom": 1.5, "centre_eV": -6.88, "lower_mark_eV": -10.2, "upper_mark_eV": -3.6}}, "shares_within_0.3_eV_of_the_valence_band_top_percent": {"N 2p": 51, "C 2p": 34, "O 2p": 10, "H 1s": 2, "S 3p": 1, "the rest": 3}, "shares_within_0.3_eV_of_the_conduction_band_bottom_percent": {"C 2p": 82, "H 1s": 4, "O 2p": 2, "S 3p": 2, "N 2p": 2, "the rest": 9}, "shares_of_the_highest_filled_state_percent": {"C 2p": 44, "N 2p": 43, "O 2p": 8, "H 1s": 2, "the rest": 2}, "shares_of_the_lowest_empty_state_percent": {"C 2p": 81, "H 1s": 4, "O 2p": 3, "S 3p": 2, "N 2p": 2, "the rest": 8}}, "structure": {"cell": {"a": 7.252, "b": 8.146, "c": 13.576, "alpha": 98.12, "beta": 96.54, "gamma": 114.66}, "sites": [["C", "2i", 0.035, 0.0737, 0.3493], ["C", "2i", 0.1364, 0.0564, 0.633], ["C", "2i", 0.1604, 0.2441, 0.6239], ["C", "2i", 0.217, 0.0111, 0.9432], ["C", "2i", 0.2342, 0.7216, 0.9756], ["C", "2i", 0.2425, 0.8933, 0.0137], ["C", "2i", 0.2525, 0.6086, 0.04], ["C", "2i", 0.2753, 0.9522, 0.1188], ["C", "2i", 0.2836, 0.3678, 0.8061], ["C", "2i", 0.2822, 0.6685, 0.1442], ["C", "2i", 0.2748, 0.6716, 0.5294], ["C", "2i", 0.2971, 0.8419, 0.1838], ["C", "2i", 0.3461, 0.5825, 0.6909], ["C", "2i", 0.3923, 0.6249, 0.5911], ["H", "2i", 0.0496, 0.2103, 0.3442], ["H", "2i", 0.0214, 0.2617, 0.6324], ["H", "2i", 0.073, 0.9341, 0.8876], ["H", "2i", 0.1676, 0.0481, 0.3391], ["H", "2i", 0.1326, 0.3658, 0.8072], ["H", "2i", 0.1339, 0.6731, 0.5484], ["H", "2i", 0.2027, 0.2754, 0.5518], ["H", "2i", 0.2061, 0.6741, 0.8941], ["H", "2i", 0.1985, 0.5798, 0.7022], ["H", "2i", 0.2163, 0.1357, 0.9847], ["H", "2i", 0.237, 0.4717, 0.0105], ["H", "2i", 0.2683, 0.0293, 0.623], ["H", "2i", 0.2794, 0.2368, 0.8166], ["H", "2i", 0.2798, 0.0846, 0.1488], ["H", "2i", 0.315, 0.7056, 0.458], ["H", "2i", 0.3232, 0.8878, 0.2653], ["H", "2i", 0.3439, 0.0517, 0.9014], ["H", "2i", 0.4022, 0.4817, 0.8631], ["H", "2i", 0.4692, 0.6804, 0.7529], ["H", "2i", 0.4684, 0.3787, 0.4288], ["O", "2i", 0.1126, 0.5113, 0.2816], ["O", "2i", 0.2561, 0.3501, 0.1667], ["N", "2i", 0.3344, 0.3953, 0.7042], ["N", "2i", 0.4804, 0.6207, 0.3162], ["S", "2i", 0.2801, 0.5211, 0.2293]], "relaxed_in": "r²SCAN+rVV10", "starting_structure": "a measured one from the Crystallography Open Database"}, "ground_state": {"method": "r²SCAN+rVV10", "program": "our DFT code", "energy_above_hull_meV_per_atom": 253, "magnetic_order": "none"}, "notes_on_the_results": {"notes": ["What a shell has below the lowest energy that is counted, as in the 2s bands of N, O and F, is left out, so its count can be short. That limit may run through a band here, so the marks and centres of S 3p may depend on it."]}, "run_times": {"this_property": ["Our DFT code, r²SCAN+rVV10 single point with density of states (78 atoms, 48 k-points, 360-point k-mesh for the density of states): 5.4 min on 16 vCPUs (Intel Xeon)."]}}